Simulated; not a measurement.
{"formula": "SiS2", "space_group": "Ibam", "property": "point defect", "of": {"defect": "interstitial H"}, "method": {"name": "r²SCAN+rVV10 supercell at one k-point, searched from several starting structures in PBEsol, corrected for its size, and set against HSE06's band edges", "program": "VASP 6.6.1, with our DFT code for the band edges and the permittivity, and pydefect 0.10.1 for the correction", "known_error": "Hydrogen's levels were 0.07 eV from measured ones on average in eight semiconductors, though in wide gaps it came out deep where a shallow state is also seen; formation energies were 0.5 eV off for Schottky and Frenkel pairs, nearly all in halides, and a like calculation of neutral oxygen vacancies was 0.8 eV off."}, "notes": ["Charges from +1 to −1 were calculated, in a supercell of 48 atoms whose images lie 11.0 Å apart. There, at one mean-value k-point, away from Γ, VASP relaxed eleven defect structures with PBEsol, and then, with r²SCAN+rVV10, the best at each charge that the defect held. A relaxation stops, often at its first step in the second functional, once it is predicted to gain under 4 meV more in the first or 8 meV in the second, and that gain is counted. One that runs out of steps may have up to 50 meV left. The size correction (after Kumagai and Oba) uses a static permittivity of 3.7 to 7.7 by axis.", "H₂ is taken as no richer than at 1000 K and 1 bar, and all else is at 0 K. Steam and hydrogen's other gaseous compounds are counted only as solids at 0 K, so in a crystal that hydrogen reduces easily the true formation energy is higher.", "The remaining notes are on the crystal's structure and ground state.", "The crystal lies 7 meV per atom above another structure of this formula, one from the Materials Project in space group P2_1/c, whose strongest bonds, judged by their lengths, form layers.", "A real form can lie above another if it is made at high pressure or temperature. DFT can also misrank two forms, as r²SCAN puts rutile above anatase, and hcp Co above bcc.", "The gap in r²SCAN+rVV10 is typically 20 to 30% too narrow, by our tests."], "caution": "Some of these results are doubtful; see the notes after them.", "structure": {"cell": {"a": 5.537, "b": 9.543, "c": 5.524}, "sites": [["Si", "4a", 0, 0, 0.25], ["S", "8j", 0.211, 0.1184, 0]], "relaxed_in": "r²SCAN+rVV10", "starting_structure": "a measured one from the Crystallography Open Database"}, "values": {"host_band_gap_eV": 3.84, "stable_charges": [1, -1], "transition_levels": [{"charges": "+1/-1", "above_valence_band_eV": 2.21, "below_conduction_band_eV": 1.64}], "formation_energy_with_fermi_level_at_valence_band_top_eV": {"+1": 0.14, "0": 2.78, "-1": 4.55}, "formation_energy_with_fermi_level_in_mid_gap_eV": 2.06, "growth_for_these_energies": {"favours_the_defect": "most", "chemical_potentials_from_elements_at_0_K_eV": {"H": -0.71}, "in_equilibrium_with": ["H₂ gas at 1000 K and 1 bar"]}, "capture_of_a_carrier": {"charge_before": 0, "captures": "electron", "zero_phonon_line_eV": 2.07, "relaxation_energy_eV": 2.08, "mean_phonon_energy_meV": null, "huang_rhys_factor": null, "classical_barrier_to_nonradiative_capture_eV": null, "emission_peak_if_radiative_eV": null, "emission_width_at_300_K_eV": null}}, "ground_state": {"method": "r²SCAN+rVV10", "program": "our DFT code", "energy_above_hull_meV_per_atom": 7, "magnetic_order": "none"}, "notes_on_the_results": {"notes": ["Aligned by the mean electrostatic potential, HSE06's valence-band top lies 0.45 eV below r²SCAN+rVV10's, and its conduction-band bottom 0.29 eV above r²SCAN+rVV10's, whose gap is 3.10 eV with the supercell's settings. Unless it is said below, a deep level stays put while those edges move, so its depth changes by that edge's shift.", "The level (+1/−1) takes more than one electron at once (negative U), and there the charge 0 lies 0.44 eV higher.", "At a charge of +1, it has 1 S at 1.45 Å. At a charge of −1, it has 1 Si at 1.49 Å.", "At a charge of 0 the defect can capture an electron from the conduction-band bottom, which frees 2.07 eV. The atoms then rearrange, by 10.7 amu^½ Å in mass-weighted distance, and give 2.08 eV to phonons, which is more than that, so it gives off no light. An atom moves by 1.5 Å or more, so that distance is too long if a like site lies nearer. By the forces that set off that motion, the phonons' mean energy is 16 meV, and so the Huang–Rhys factor is 127. The two states' parabolas cross 0.00 eV up, which is the classical barrier to capture without light. Any error in HSE06's gap passes into these energies. This capture is at the level (0/−1), 1.77 eV above the valence-band top and 2.07 eV below the conduction-band bottom. That isn't among the levels above, since the state at a charge of 0 misses being stable by 0.44 eV where it comes nearest. In that state, with one unpaired electron and 45% of the atoms' spin on one Si, it has 1 S at 1.34 Å. One pair of parabolas doesn't describe so long a move, so the phonons' energy, the Huang–Rhys factor and the barrier can't be trusted. In our tests in GaN, this method's emission peaks were 0.15 to 0.9 eV too low.", "At a charge of −1 at least one starting structure didn't settle, or rearranged the whole cell, and is left out.", "Only the nearest neighbours are listed, so longer bonds may be left out. HSE06 often makes so wide a gap too narrow, by a few tenths of an eV or, in the widest, by over 2 eV, so levels may lie further from one edge or both than is given, and one just inside the true gap may be missed. The edges' error also passes into the formation energies of charged states, and of those with a shallow or localised carrier."]}, "run_times": {"this_property": ["Our DFT code, r²SCAN single point, 2 runs (6 atoms): 6 s (72 k-points) and 8 s (245 k-points) on 4 vCPUs (AMD EPYC).", "Our DFT code, r²SCAN single point with band energies, 3 runs (6 atoms): from 6 s (72 k-points, bands at 18 k-points) to 11 s (72 k-points, bands at 97 k-points) on 4 vCPUs (AMD EPYC), summing to 24 s.", "Our DFT code, HSE06 single point with band energies (6 atoms, 32 k-points, bands at 2 k-points): 6 s on 16 vCPUs (AMD EPYC).", "Our DFT code, r²SCAN DFPT Γ-point phonons, permittivity and Born charges with their ground state (6 atoms, 72 k-points, further k-points of its own for the field's response): 10 s on 16 vCPUs (AMD EPYC).", "pydefect, finite-size charge corrections, 13 runs: 2 to 3 s each on 4 vCPUs (AMD EPYC), summing to 34 s.", "Its runs, timed or not, include those on the perfect crystal, and any on an element, but not those behind its hull of competing phases."]}}